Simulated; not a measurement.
{"formula": "Sc4NiRh2Pd", "space_group": "R-3m", "property": "plasma frequency and Fermi velocity", "method": {"name": "r²SCAN", "program": "The DFT code and BoltzTraP2 26.3.1", "known_error": "In our tests on 28 metals, its plasma frequencies missed the measured ones by 13% in the median and were mostly too high, most of all in the magnets Fe and FeSn, at 1.7 and 2.6 times the measured."}, "notes": ["BoltzTraP2 interpolated the bands from 396 irreducible k-points. The sums over the Fermi surface are at 300 K, without spin–orbit coupling. The plasma frequency is Drude's, unscreened. All electrons are taken to have one mean free path λ, which isn't calculated. Correlations that make electrons heavier are left out."], "structure": {"cell": {"a": 4.552, "c": 22.314}, "sites": [["Sc", "6c", 0, 0, 0.1226], ["Sc", "6c", 0, 0, 0.3729], ["Ni", "3a", 0, 0, 0], ["Rh", "6c", 0, 0, 0.2503], ["Pd", "3b", 0, 0, 0.5]], "relaxed_in": "r²SCAN", "starting_structure": "a calculated one from the Alexandria database"}, "values": {"plasma_frequency_eV": 5.5, "rms_fermi_velocity_1e5_m_per_s": 5.8, "resistivity_times_mean_free_path_1e-16_ohm_m2": 9.84}, "ground_state": {"method": "r²SCAN", "program": "dft", "energy_above_hull_meV_per_atom": 19, "magnetic_order": "none"}, "notes_on_the_results": {"notes": ["On their own k-mesh, these sums have 0.57 states per eV and atom at the Fermi level.", "The resistivity times λ is 9.83 × 10⁻¹⁶ Ω m² in the ab plane and 9.87 along c, with a harmonic mean of 9.84."]}, "run_times": {"this_property": ["r²SCAN single point with band energies (8 atoms, 392 k-points, bands at 58 k-points): 16 s on 4 vCPUs (AMD EPYC).", "r²SCAN single point with band energies, 4 runs (8 atoms, 392 k-points): from 9 s (bands at 169 k-points) to 15 s (bands at 320 k-points) on 16 vCPUs (AMD EPYC), summing to 47 s.", "BoltzTraP2, band interpolation and Boltzmann transport, 3 runs (8 atoms, 5 bands): from 5 s (58 irreducible k-points) to 7 s (396 irreducible k-points) on 4 vCPUs (AMD EPYC), summing to 17 s.", "Together these used 15 vCPU-minutes."]}}